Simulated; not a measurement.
{"formula": "NaCr(CO3)2", "space_group": "R-3", "property": "orbital make-up of the electronic states", "method": {"name": "r²SCAN+U (U = 1 eV on Cr), with Löwdin's projections of the states", "program": "our DFT code", "known_error": "In our tests on eleven compounds of Cr to Ni, VASP's U, which acts on other orbitals than our DFT code's, gave the d states 1 to 9 points more of the valence edge, in one made the lowest empty state another band's, and moved the d states' centre up by up to 0.4 eV and the anion's p down by up to 0.6 in the five where those were compared, while another choice of orbitals often changes a share by 10 to 60% of itself."}, "notes": ["Our DFT code projects the states on free atoms' orbitals, made orthogonal by Löwdin's method, and our own script averages over energy, so counts and shares are approximate.", "A shell's centre is the mean energy of the middle 80% of its filled states, over all its element's atoms, and its marks are the means around their 10% and 90% points. Its count includes its share of the bonds, so a formally empty shell has one too.", "What a shell has below the lowest energy that is counted, as in the 2s bands of N, O and F, is left out, so its count can be short.", "Energies are from the valence-band top, and states are counted down to −12 eV. A shell may have gaps between its marks, so its centre is a mean and needn't be a level. Weight in a distant band can pull a mark far out, and the centre too.", "The U lowers the filled states of the shell that it acts on and raises the empty ones, so these figures depend on its size.", "The shares of the highest filled and the lowest empty state are means over any states that are degenerate with them. Those within 0.3 eV can differ, since a flatter band nearby can outweigh that state.", "The rest of the states lies in shells that aren't named, such as most elements' outer s, or in no orbital, as between the atoms. Most metals' empty p shells aren't projected on, so their neighbours' counts and shares take in part of that weight.", "The remaining notes are on the crystal's structure and ground state.", "In our tests on oxides, the gap in r²SCAN with a U missed measured ones by 0.5 eV on average, and was about as often too wide as too narrow.", "r²SCAN+U can choose the wrong magnetic order, or give one to a crystal that really has none."], "caution": "The crystal's structure or ground state is in some doubt; see the notes after the results.", "structure": {"cell": {"a": 4.706, "c": 15.88}, "sites": [["Na", "3a", 0, 0, 0], ["Cr", "3b", 0, 0, 0.5], ["C", "6c", 0, 0, 0.2373], ["O", "18f", 0.034, 0.2881, 0.2389]], "relaxed_in": "r²SCAN+U (U = 1 eV on Cr)", "starting_structure": "a calculated one, made by putting other elements into a structure from the Materials Project or the Crystallography Open Database and relaxing it with the learned potential PET-OMat"}, "values": {"filled_shells": {"Cr 3d": {"electrons_per_atom": 4.1, "centre_eV": -2.01, "lower_mark_eV": -6.4, "upper_mark_eV": -0.2}, "C 2p": {"electrons_per_atom": 1.4, "centre_eV": -6.5, "lower_mark_eV": -7.3, "upper_mark_eV": -4.9}, "O 2p": {"electrons_per_atom": 4.8, "centre_eV": -3.67, "lower_mark_eV": -7.8, "upper_mark_eV": -1.0}}, "shares_within_0.3_eV_of_the_valence_band_top_percent": {"O 2p": 48, "Cr 3d": 48, "C 2p": 1, "the rest": 3}, "shares_within_0.3_eV_of_the_conduction_band_bottom_percent": {"Cr 3d": 60, "O 2p": 22, "C 2p": 9, "the rest": 9}, "shares_of_the_highest_filled_state_percent": {"O 2p": 50, "Cr 3d": 47, "the rest": 3}, "shares_of_the_lowest_empty_state_percent": {"Cr 3d": 58, "O 2p": 23, "C 2p": 11, "the rest": 9}, "other_spins_edge_below_the_valence_band_top_eV": 0.57, "other_spins_edge_above_the_conduction_band_bottom_eV": 0.64, "top_and_bottom_have_opposite_spins": false}, "ground_state": {"method": "r²SCAN+U", "program": "our DFT code", "energy_above_hull_meV_per_atom": 0, "magnetic_order": "ferromagnetic", "kind_of_order_is_decided_in_this_method": false}, "notes_on_the_results": {"notes": ["The remaining notes are on the crystal's structure and ground state.", "The magnetic order is undecided, since the lowest states are too close to rank with confidence.", "The gap depends on the order: in r²SCAN+U and on the same k-points, another state, with opposed spins and no net moment, has a gap that is 0.07 eV wider."]}, "run_times": {"this_property": ["Our DFT code, r²SCAN+U single point with density of states (10 atoms, 7×7×7 k-mesh, 14×14×14 k-mesh for the density of states, spin-polarised): 17 s on 16 vCPUs (AMD EPYC)."]}}